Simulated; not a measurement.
{"step": "Si–H–Si → Si–Si + H on a nearby anion, in a cell of charge +1", "site": "a vacancy of O", "place": "1.9 Å into the amorphous SiO₂ from interface 1, orthorhombic HfO₂(100) under amorphous SiO₂", "stack": "orthorhombic HfO₂(100) on amorphous SiO₂", "series": ["the reactions of one O vacancy (at O254, a vacancy of O) in a stack of orthorhombic HfO₂(100) on amorphous SiO₂, by the reagent", "the step Si–H–Si → Si–Si + H on a nearby anion, in a cell of charge +1, at the O vacancy of amorphous SiO₂ in a stack of orthorhombic HfO₂(100) on amorphous SiO₂, by its depth at interface 1, orthorhombic HfO₂(100) under amorphous SiO₂", "Si–H–Si → Si–Si + H on a nearby anion, in a cell of charge +1, at the vacancy that O254 leaves in a stack of orthorhombic HfO₂(100) on amorphous SiO₂, and in stacks of the same bonding, by the share of Zr among Hf and Zr"], "model": "The clean cell has 261 atoms and is 11.3 × 11.3 Å in the plane. It repeats 13 Å of orthorhombic HfO₂ and 13 Å of amorphous SiO₂, with no vacuum. The periodic stack has 13 Å of orthorhombic HfO₂(100), at its own lattice, and 13 Å of amorphous SiO₂, with two abrupt interfaces and no hydrogen. The crystal's longest axis is normal to the interfaces, so it is polarised along them, and not across them. The glass was melted and quenched between the crystal's faces, with springs to keep the crystal whole, on the learned potential NEP89, and then annealed on the learned potential PET-MAD, while a restraint kept the layers from polarising along the normal. This one was chosen from 8 that r²SCAN relaxed, by their energies, gaps, built-in fields and odd coordinations. r²SCAN aged it by keeping whichever of 210 local disturbances lowered it, and relaxed its atoms and its period. It is one model of many possible local structures.", "method": "Plane-wave PAW DFT in our DFT code, with waves that fade out about a cutoff of 510 eV and end at 561, the one k-point (¼, ¼, ¼) and 0.01 eV of Gaussian smearing. A model of springs sketched routes for this step, with its possible partners and the sides from which they meet. A learned potential followed those, and proposed 4 routes. The meta-GGA r²SCAN took a single point at each one's top, and relaxed the ends of each, with all atoms free in a fixed lattice. It ran a climbing-image nudged elastic band of five inner images on 3 of them, and the one with about the lowest top is given, with a preference for the named bonds and for low ends. The screened hybrid HSE06 then relaxed that route's ends and band again. The values in the double range-separated hybrid HISS are single points on HSE06's structures. A charge's periodic images are removed by this study's own solution of Komsa and Pasquarello's model for layered dielectrics. A band edge is the bulk's in the same functional, lined up by the potential in its layer. Every functional's start, top and end were solved with a search for lower electronic states. This is one step at one site of one model, and another mechanism can be lower. The energies have no vibrations, tunnelling or temperature.", "known_errors": "Against 10 measured activation energies of H₂'s reaction with dangling bonds and of the H's loss, with zero-point terms, HSE06 was 0.35 eV off on average (16% of their size). That missed our marks, but beat predicting no change between like cases. The others' mean misses were: HISS 0.36 eV (17%), r²SCAN 0.39 eV (18%). At the Si and Ge of a channel, its barriers counted from H₂ in the gas were on average 0.33 eV too low (21%), and its energies to free an H atom 0.48 eV too high (18%). Some of the measured barriers count from H₂ dissolved in the oxide, which could move that first error by 0.1 eV (6%) either way. Those are all in Si, SiGe, SiC or SiO₂, and no other material's, passivant's or step's energy was checked. In 162 cases drawn at random, a wider search from another seed found a top over 0.1 eV lower in r²SCAN for 11, by up to 1.05 eV (65% of its barrier). In 124 cases, VASP's r²SCAN barrier on the same structures differed by 0.01 eV on average (0.9%).", "conventions": "The reaction energy is the end's less the start's. Each is this route's own local minimum, with the reactants or the products side by side, and their lowest form can lie well under it. Atoms keep their numbers in the clean stack, but for added ones and the site's own H, which follow those, and z runs across the layers. Each near atom is given in one periodic image, so a bond may cross the cell's edge. An IAO charge is an atom's charge in our DFT code's intrinsic atomic orbitals. This thin cell's gap is wider than the bulk's, so it can hold a carrier on atoms that it would leave in a thick layer.", "bonds_in_HSE06": {"broken": ["Si162–H262", "Si169–H262"], "formed": ["O135–H262", "Si162–Si169"]}, "barrier_eV": {"HSE06": 1.61, "HISS": 1.86, "r²SCAN": 1.5}, "reverse_barrier_eV": {"HSE06": 3.54, "HISS": 3.82, "r²SCAN": 3.32}, "reaction_energy_eV": {"HSE06": -1.94, "HISS": -1.96, "r²SCAN": -1.81}, "agreement_of_the_functionals": {"spread_of_the_barrier": "0.36 eV, or 22% of HSE06's barrier", "all_give_the_reaction_energy_one_sign": true}, "paths": {"HSE06": {"distance_along_it_angstrom": [0.0, 1.06, 2.03, 2.83, 3.57, 4.57, 5.32], "uncorrected_energy_eV": [0.0, 0.28, 1.6, -0.83, -1.58, -1.85, -1.91], "lengths_angstrom": {"O135–H262": [3.4, 2.76, 1.63, 0.97, 0.97, 0.96, 0.96], "Si162–Si169": [3.09, 2.97, 2.74, 2.47, 2.4, 2.39, 2.4], "Si162–H262": [1.69, 1.76, 2.37, 2.92, 3.41, 4.21, 4.89], "Si169–H262": [1.54, 1.54, 1.66, 2.23, 2.75, 3.33, 3.83], "O242–H262": [2.59, 2.54, 2.45, 2.58, 2.94, 3.42, 3.76]}}, "r²SCAN": {"distance_along_it_angstrom": [0.0, 0.99, 1.94, 2.69, 3.44, 4.43, 5.15], "uncorrected_energy_eV": [0.0, 0.27, 1.5, -0.68, -1.47, -1.73, -1.79], "lengths_angstrom": {"O135–H262": [3.38, 2.75, 1.66, 0.98, 0.97, 0.96, 0.97], "Si162–Si169": [3.08, 2.95, 2.73, 2.47, 2.4, 2.39, 2.39], "Si162–H262": [1.67, 1.78, 2.43, 2.94, 3.43, 4.21, 4.88], "Si169–H262": [1.54, 1.54, 1.65, 2.19, 2.75, 3.33, 3.82], "O242–H262": [2.59, 2.54, 2.45, 2.57, 2.96, 3.44, 3.77]}}}, "hydrogen's_vibrations_in_r²SCAN": {"moving_atoms_with_all_others_held": ["H262"], "harmonic_modes_per_cm": {"start": [737, 914, 2131], "top": ["1147i", 913, 1621], "end": [487, 791, 3624]}, "zero_point_energy_to_add_eV": {"barrier": {"H": -0.077, "D": -0.055}, "reverse_barrier": {"H": -0.147, "D": -0.104}, "reaction_energy": {"H": 0.069, "D": 0.049}}}, "rates": {"about": "Estimates as (kT/h) exp(−barrier/kT), with any zero-point term above, and with no entropy or tunnelling. They are for atoms that already lie as at that end, so the supply of a reactant isn't in them. A barrier under 0.15 eV has none, nor has a path with no top between its ends, or an end that is held or that lies over a dip. The isotope ratio is from the harmonic partition functions of the modes above. An error of 0.1 eV is a factor of 18 at 125 °C, and of 6 at 400 °C.", "forward at 125 °C": {"log10_per_second": {"HSE06": -6.5, "HISS": -9.7, "r²SCAN": -5.1}, "spread_in_decades": 4.6, "rate_over_that_with_D_for_every_moving_H": 2.1}, "forward at 400 °C": {"log10_per_second": {"HSE06": 1.7, "HISS": -0.2, "r²SCAN": 2.5}, "spread_in_decades": 2.7, "rate_over_that_with_D_for_every_moving_H": 1.7}, "reverse at 125 °C": {"log10_per_second": {"HSE06": -30.0, "HISS": -33.6, "r²SCAN": -27.2}, "spread_in_decades": 6.4, "rate_over_that_with_D_for_every_moving_H": 4.1}, "reverse at 400 °C": {"log10_per_second": {"HSE06": -12.3, "HISS": -14.4, "r²SCAN": -10.6}, "spread_in_decades": 3.8, "rate_over_that_with_D_for_every_moving_H": 2.5}}, "electrons_in_HSE06": {"gap of orthorhombic HfO₂, eV": 6.03, "start": {"iao_charges": {"H262": -0.23, "Si169": 1.65, "Si162": 1.77, "O242": -0.87}, "localised orbitals over the valence edge of orthorhombic HfO₂": [{"eV": 5.17, "spin": "both", "filling": 0.0, "largest_shares": {"H262": 0.27, "Si162": 0.2, "Si169": 0.17, "O214": 0.06}}]}, "top": {"iao_charges": {"H262": 0.15, "Si169": 1.32, "Si162": 1.63, "O242": -0.86}, "localised orbitals over the valence edge of orthorhombic HfO₂": [{"eV": 3.94, "spin": "both", "filling": 0.0, "largest_shares": {"Si162": 0.28, "H262": 0.24, "O135": 0.11, "Si169": 0.1}}]}, "end": {"iao_charges": {"H262": 0.42, "Si169": 1.28, "Si162": 1.44, "O242": -0.87}}}, "ends_in_HSE06": {"start": [{"atom": "H262", "bonds_angstrom": {"Si169": 1.543, "Si162": 1.686}, "bond_angles_degrees": [146.7]}, {"atom": "Si169", "bonds_angstrom": {"H262": 1.543, "O233": 1.576, "O214": 1.579, "O242": 1.63}, "bond_angles_degrees": [104.4, 107.6, 107.9, 109.6, 113.2, 113.7]}, {"atom": "Si162", "bonds_angstrom": {"O235": 1.574, "O209": 1.581, "O210": 1.588, "H262": 1.686}, "bond_angles_degrees": [94.2, 94.5, 111.1, 111.7, 115.8, 123.4]}, {"atom": "O242", "bonds_angstrom": {"Si169": 1.63, "Si154": 1.713, "Hf44": 2.548, "Hf50": 2.564}, "bond_angles_degrees": [88.2, 88.3, 98.7, 116.8, 117.6, 138.2]}], "end": [{"atom": "H262", "bonds_angstrom": {"O135": 0.963}}, {"atom": "Si169", "bonds_angstrom": {"O233": 1.622, "O214": 1.644, "O242": 1.704, "Si162": 2.395}, "bond_angles_degrees": [95.9, 99.7, 104.6, 105.8, 114.7, 131.7]}, {"atom": "Si162", "bonds_angstrom": {"O235": 1.62, "O209": 1.623, "O210": 1.627, "Si169": 2.395}, "bond_angles_degrees": [105.1, 107.6, 109.0, 109.7, 112.5, 113.0]}, {"atom": "O242", "bonds_angstrom": {"Si169": 1.704, "Si154": 1.705, "Hf50": 2.433, "Hf44": 2.617}, "bond_angles_degrees": [88.6, 95.3, 95.4, 115.1, 120.5, 132.6]}]}, "near_atoms_in_HSE06_angstrom": {"start": {"H262": [-0.41, -1.27, 0.07], "O135": [0.51, 1.83, -1.01], "Si169": [0.02, -1.12, -1.4], "Si162": [-0.42, -2.25, 1.45], "O214": [-0.79, -0.01, -2.19], "O242": [1.6, -0.71, -1.47], "O209": [0.38, -1.21, 2.33], "Si159": [1.99, 2.13, -0.47], "O237": [2.61, 0.9, 0.4], "Si154": [2.91, -0.47, -0.39], "O210": [-2.0, -2.22, 1.6], "O233": [-0.05, -2.54, -2.07], "O141": [2.58, -1.64, 0.69], "Si185": [-0.42, -0.08, 3.23], "Hf50": [0.94, 1.28, -2.95], "O196": [2.71, 1.8, -1.96], "O235": [0.11, -3.69, 1.11], "O138": [2.22, 3.44, 0.41], "O149": [-1.71, -0.89, 3.8], "Si182": [-2.78, -1.79, 2.98], "O119": [1.29, -0.47, -4.11], "Hf44": [1.89, -2.46, -3.3], "O145": [4.26, -0.56, -1.2], "O244": [0.0, 4.75, 0.05], "O250": [3.16, -2.95, -1.82], "O134": [-1.69, 4.16, -1.92], "Si186": [0.18, -4.84, 2.34], "O202": [0.34, -3.85, 3.63], "Si177": [-1.26, 5.27, -0.81]}, "top, those over 0.1 Å from the start": {"H262": [0.0, 0.0, 0.0], "O135": [0.45, 1.39, -0.72], "Si169": [0.07, -1.03, -1.29], "Si162": [-0.32, -1.99, 1.25], "O214": [-0.73, -0.08, -2.31], "O242": [1.71, -0.77, -1.58], "O209": [0.46, -1.06, 2.28], "Si159": [1.93, 1.99, -0.37], "O237": [2.76, 0.84, 0.39], "Si154": [2.97, -0.53, -0.44], "O210": [-1.91, -1.97, 1.45], "O233": [-0.06, -2.51, -1.91], "Si185": [-0.37, 0.01, 3.22], "Hf50": [0.91, 1.18, -3.0], "O196": [2.53, 1.85, -1.93], "O235": [0.15, -3.51, 1.1], "O138": [2.06, 3.35, 0.47], "O149": [-1.66, -0.81, 3.75], "Si182": [-2.7, -1.7, 2.88], "Si186": [0.15, -4.68, 2.3]}, "end, those over 0.1 Å from the start": {"H262": [-0.2, 2.6, -0.62], "O135": [0.48, 1.96, -0.85], "Si169": [-0.02, -1.19, -1.18], "Si162": [-0.44, -2.0, 1.03], "O214": [-0.76, -0.04, -2.09], "O242": [1.57, -0.62, -1.44], "O209": [0.36, -1.08, 2.11], "Si159": [2.07, 2.24, -0.44], "O210": [-2.02, -2.01, 1.41], "Si185": [-0.36, -0.04, 3.13], "Hf50": [0.92, 1.14, -3.0], "O196": [2.58, 1.83, -1.98], "O235": [0.02, -3.55, 1.08], "O138": [2.24, 3.55, 0.45], "O149": [-1.65, -0.83, 3.71], "Si182": [-2.71, -1.72, 2.86], "Si186": [0.11, -4.64, 2.3]}}, "other_routes_in_r²SCAN": ["Its top lies 0.14 eV over the given one's.", "Its top lies 0.23 eV over the given one's."], "run_times": ["r²SCAN relaxation in our DFT code (261 atoms): 95 s on 16 vCPUs (AMD EPYC).", "r²SCAN single point with a search for lower states in our DFT code (261 atoms): 261 s on 16 vCPUs (AMD EPYC).", "sketches of the reaction's routes from a model of springs: 4 s on 2 vCPUs (AMD EPYC).", "searches for saddles and their ends with a learned potential, and not DFT (261 atoms): 26 s on one shared H100.", "r²SCAN single point in our DFT code, 4 runs (261 atoms): 74 to 117 s each on 16 vCPUs (AMD EPYC, Intel Xeon 6975P-C).", "r²SCAN relaxation of a reaction's end in our DFT code, 8 runs (261 atoms): 197 to 477 s each on 16 vCPUs (AMD EPYC, AMD EPYC 9755, Intel Xeon).", "r²SCAN elastic band in our DFT code, 3 runs (261 atoms): 46 to 54 s each on one H100.", "r²SCAN single point with a search for lower states in our DFT code, 3 runs (261 atoms): 18 to 27 s each on one H100.", "HSE06 relaxation in our DFT code (261 atoms): 481 s on 32 vCPUs (AMD EPYC).", "HSE06 single point with a search for lower states in our DFT code (261 atoms): 63 s on one H200.", "HSE06 relaxation of a reaction's end in our DFT code, 2 runs (261 atoms): 20 to 22 s each on one H100.", "HSE06 elastic band in our DFT code (261 atoms): 127 s on one H100.", "HSE06 single point with a search for lower states in our DFT code, 3 runs (261 atoms): 61 to 62 s each on one H100.", "HISS single point with a search for lower states in our DFT code, 3 runs (261 atoms): 76 to 80 s each on one H100.", "HISS single point with a search for lower states in our DFT code (261 atoms): 75 s on one H200.", "r²SCAN displacements of hydrogen in our DFT code, 3 runs (261 atoms): 438 to 525 s each on 16 vCPUs (AMD EPYC 9755, Intel Xeon 6975P-C)."]}